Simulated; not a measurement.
{"material": "La2Zn3Ge6", "space_group": "Cmcm (63)", "method": "Plane-wave PAW DFT in our DFT code, on a perfect, fully ordered crystal, which may really be disordered, or stable only at another pressure or temperature. The main method, r²SCAN, relaxed it at 0 K within its space group, and searched its primitive cell for a lower electronic or magnetic state. Its Fermi surface is in r²SCAN, PBEsol, LAK (the meta-GGA of Lebeda, Aschebrock and Kümmel), HSE06 and r²SCAN with spin–orbit coupling, all from that structure and any moments, with no further search. Spin–orbit coupling is left out unless it's named. The interpolated bands were cut into sheets at a row of energies, for a thermal mean at 295 K, and Chambers's formula was summed over the electrons' semiclassical orbits on them, without magnetic breakdown. Except in any section on phonons, the scattering isn't calculated. Every state is assumed to have either the same mean free path λ or the same relaxation time, whose size then cancels from the weak-field Hall coefficient. In r²SCAN, PBEsol, LAK, HSE06 and r²SCAN with spin–orbit coupling the sheets are the program's coarser ones, since the run with the usual ones failed. The Hall tensors for assumed scattering in r²SCAN, PBEsol, LAK, HSE06 and r²SCAN with spin–orbit coupling, at 295 K, and any bands' parts of them, come instead from further runs, in which our own code summed the weak-field limit of Chambers's formula over the sheets' triangles, with no orbits. Those sheets were cut at the usual accuracy, though in HSE06 and r²SCAN with spin–orbit coupling without the program's optional refinement.", "definitions": "The Hall tensor R is that of E = (R B) × J, and is negative for electrons. Its mean is a third of its trace. The Hall density is 1/|eR|, from that mean, and counts the carriers only for a single round pocket. ρλ is the resistivity times an equal path, and its mean is that of the mean conductivity. The Hall mobility is the size of the mean R over the mean resistivity, so in an anisotropic metal it mixes directions. It's left out where the anisotropy is extreme, or puts it above the mobility for every choice of axes. The ballistic conductance is per area of the named plane. x lies along a, y in the plane of a and b, and z at right angles to both.", "tests": "Our tests, as shares of a Hall tensor's largest component (or of 0.5e-10 m³/C, if that is more), for assumed scattering: in the main method, finer meshes and sheets moved about 4,000 metals' tensors at 0 K by a median 0.3%, about one in 100 by over 10%, and the worst by 56%. Our own sum over the triangles stands in for the orbits where the usual sheets failed, where ρλ differs over tenfold between directions, or where the tensors at 0 and 295 K lie very far apart. In PBEsol, VASP with BoltzTraP2 repeated 131 cells of up to 8 atoms within a median 2.5% for equal paths and 5% for equal times, though a tenth were over about 20% off, and the worst 73%. The finer settings moved the mean transverse magnetoresistance at 100 T nm by a median 0.3% of itself and up to 20%, where it's over 0.001%. HSE06's k-mesh is twice as coarse as the others', and neither it nor the phonons' meshes were tested.", "lab_check": "Our Hall coefficients missed their lab check, which was fixed beforehand for equal paths. In 15 nonmagnetic compounds at room temperature, two of them silicides and none an aluminide, the main method's differed from the measured ones by a median 59%, with one sign wrong, and 5 of 14 elements' signs were wrong too. For equal times the compounds' differed by 57%, with no sign wrong. With the phonons' own scattering they differed by 39%, with no sign wrong, in the 14 that gave a value. Most of the measurements are of films or were read off figures, and three doubtful ones were left out. Other studies of three of our worst misses, which we looked for only afterwards, differ from those used by up to tenfold and lie nearer to ours, so these figures may overstate our errors up to twofold.", "doubts": ["Some of these results are doubtful; see the notes after them."], "with_the_phonons'_scattering": "Its phonons weren't calculated, so its stability is unchecked too.", "Hall_coefficient_at_295_K_for_assumed_scattering_1e-10_m3_C": {"r²SCAN": {"equal_mean_free_paths": {"field along a": -15.4, "field along b": 11.4, "field along c": -24.0, "mean": -9.34}, "equal_relaxation_times": {"field along a": -9.78, "field along b": 11.1, "field along c": -17.4, "mean": -5.36}}, "PBEsol": {"equal_mean_free_paths": {"field along a": -12.1, "field along b": 6.55, "field along c": -23.4, "mean": -9.65}, "equal_relaxation_times": {"field along a": -5.71, "field along b": 8.2, "field along c": -16.9, "mean": -4.79}}, "LAK": {"equal_mean_free_paths": {"field along a": -26.8, "field along b": 18.1, "field along c": -26.0, "mean": -11.6}, "equal_relaxation_times": {"field along a": -15.6, "field along b": 13.7, "field along c": -23.2, "mean": -8.38}}, "HSE06": {"equal_mean_free_paths": {"field along a": -24.2, "field along b": 14.9, "field along c": -21.3, "mean": -10.2}, "equal_relaxation_times": {"field along a": -13.7, "field along b": 13.5, "field along c": -20.7, "mean": -7.0}}, "r²SCAN with spin–orbit coupling": {"equal_mean_free_paths": {"field along a": -17.3, "field along b": 11.2, "field along c": -26.5, "mean": -10.9}, "equal_relaxation_times": {"field along a": -10.2, "field along b": 11.3, "field along c": -18.9, "mean": -5.92}}}, "its_mean_for_equal_paths": {"sign": "All 5 methods with a value have it negative, though they share that assumption.", "range_across_methods_1e-10_m3_C": 2.26, "as_percent_of_their_mean_size": 22.0}, "from_that_mean": {"r²SCAN": {"sign": "as of electrons", "Hall_density_1e22_per_cm3": 0.668, "Hall_density_per_atom": 0.136, "Hall_mobility_for_each_nm_of_path_cm2_V_s": 2.22}, "PBEsol": {"sign": "as of electrons", "Hall_density_1e22_per_cm3": 0.647, "Hall_density_per_atom": 0.132, "Hall_mobility_for_each_nm_of_path_cm2_V_s": 3.01}, "LAK": {"sign": "as of electrons", "Hall_density_1e22_per_cm3": 0.539, "Hall_density_per_atom": 0.11, "Hall_mobility_for_each_nm_of_path_cm2_V_s": 2.41}, "HSE06": {"sign": "as of electrons", "Hall_density_1e22_per_cm3": 0.614, "Hall_density_per_atom": 0.125, "Hall_mobility_for_each_nm_of_path_cm2_V_s": 2.17}, "r²SCAN with spin–orbit coupling": {"sign": "as of electrons", "Hall_density_1e22_per_cm3": 0.574, "Hall_density_per_atom": 0.117, "Hall_mobility_for_each_nm_of_path_cm2_V_s": 2.55}}, "by_band_in_r²SCAN_for_equal_paths": {"about": "The bands near the Fermi level, upwards in energy, but for those with next to no part. Two that a screw axis sticks together on a face of the zone count as one.", "bands": [{"percent_of_the_conductivity": 54.0, "part_of_the_mean_Hall_coefficient_1e-10_m3_C": 24.0}, {"percent_of_the_conductivity": 46.0, "part_of_the_mean_Hall_coefficient_1e-10_m3_C": -33.4}]}, "magnetoresistance": {"about": "The rise of the resistivity in a field, in % and to no finer than 0.001, for equal paths. It depends only on the field times the path. A mean is over fields and currents along x, y and z. These values have no lab check.", "transverse_mean": {"r²SCAN": {"100 T nm": 6.1, "1000 T nm": 120.0}, "PBEsol": {"100 T nm": 6.7, "1000 T nm": 130.0}, "LAK": {"100 T nm": 5.7, "1000 T nm": 120.0}, "HSE06": {"100 T nm": 5.9, "1000 T nm": 130.0}, "r²SCAN with spin–orbit coupling": {"100 T nm": 6.7, "1000 T nm": 130.0}}, "longitudinal_mean": {"r²SCAN": {"100 T nm": 2.5, "1000 T nm": 23.0}, "PBEsol": {"100 T nm": 2.9, "1000 T nm": 30.0}, "LAK": {"100 T nm": 2.2, "1000 T nm": 22.0}, "HSE06": {"100 T nm": 2.2, "1000 T nm": 23.0}, "r²SCAN with spin–orbit coupling": {"100 T nm": 2.3, "1000 T nm": 23.0}}, "in_r²SCAN_at_100_T_nm": {"field along x": {"current along x": 1.8, "current along y": 5.8, "current along z": 5.2}, "field along y": {"current along x": 7.3, "current along y": 4.0, "current along z": 6.2}, "field along z": {"current along x": 5.5, "current along y": 6.4, "current along z": 1.7}}}, "Fermi_surface": {"r²SCAN": {"rho_lambda_1e-16_ohm_m2": {"along a": 32.7, "along b": 98.8, "along c": 32.8, "mean": 42.1}, "mean_speed_1e5_m_s": 5.06, "ballistic_conductance_1e15_S_m2": {"(001)": 0.199, "(100)": 0.198, "(010)": 0.0978, "(110)": 0.195, "(101)": 0.215, "(011)": 0.195, "(111)": 0.212}}, "PBEsol": {"rho_lambda_1e-16_ohm_m2": {"along a": 25.0, "along b": 78.3, "along c": 24.5, "mean": 32.1}, "mean_speed_1e5_m_s": 5.04, "ballistic_conductance_1e15_S_m2": {"(001)": 0.263, "(100)": 0.259, "(010)": 0.123, "(110)": 0.255, "(101)": 0.283, "(011)": 0.258, "(111)": 0.28}}, "LAK": {"rho_lambda_1e-16_ohm_m2": {"along a": 37.7, "along b": 97.8, "along c": 38.9, "mean": 48.0}, "mean_speed_1e5_m_s": 4.95, "ballistic_conductance_1e15_S_m2": {"(001)": 0.171, "(100)": 0.173, "(010)": 0.094, "(110)": 0.171, "(101)": 0.185, "(011)": 0.168, "(111)": 0.183}}, "HSE06": {"rho_lambda_1e-16_ohm_m2": {"along a": 37.5, "along b": 91.7, "along c": 37.7, "mean": 46.8}, "mean_speed_1e5_m_s": 5.59, "ballistic_conductance_1e15_S_m2": {"(001)": 0.176, "(100)": 0.175, "(010)": 0.0988, "(110)": 0.173, "(101)": 0.189, "(011)": 0.173, "(111)": 0.187}}, "r²SCAN with spin–orbit coupling": {"rho_lambda_1e-16_ohm_m2": {"along a": 33.1, "along b": 101.0, "along c": 33.2, "mean": 42.7}, "mean_speed_1e5_m_s": 5.02, "ballistic_conductance_1e15_S_m2": {"(001)": 0.196, "(100)": 0.196, "(010)": 0.096, "(110)": 0.193, "(101)": 0.212, "(011)": 0.193, "(111)": 0.21}}}, "at_0_K": {"Hall_coefficient_1e-10_m3_C": {"r²SCAN": {"equal_mean_free_paths": {"field along a": -15.7, "field along b": 10.3, "field along c": -34.7, "mean": -13.4}, "equal_relaxation_times": {"field along a": -11.8, "field along b": 9.07, "field along c": -21.5, "mean": -8.08}}, "LAK": {"equal_mean_free_paths": {"field along a": -38.6, "field along b": 19.0, "field along c": -16.5, "mean": -12.0}, "equal_relaxation_times": {"field along a": -18.2, "field along b": 10.9, "field along c": -27.1, "mean": -11.4}}, "HSE06": {"equal_mean_free_paths": {"field along a": -25.4, "field along b": 11.7, "field along c": -12.3, "mean": -8.64}, "equal_relaxation_times": {"field along a": -15.5, "field along b": 11.4, "field along c": -23.4, "mean": -9.15}}, "r²SCAN with spin–orbit coupling": {"equal_mean_free_paths": {"field along a": -18.6, "field along b": 6.95, "field along c": -38.3, "mean": -16.6}, "equal_relaxation_times": {"field along a": -12.2, "field along b": 9.67, "field along c": -23.4, "mean": -8.63}}}, "largest_change_of_a_component_with_finer_meshes_and_sheets_in_r²SCAN": {"equal_mean_free_paths": {"1e-10_m3_C": 0.068, "percent_of_the_largest_component": 0.2}, "equal_relaxation_times": {"1e-10_m3_C": 0.12, "percent_of_the_largest_component": 0.6}}}, "copper_calculated_likewise": {"Hall_coefficient_at_295_K_1e-10_m3_C": {"with_the_phonons'_scattering": {"r²SCAN": -0.399, "PBEsol": -0.389, "RPBE": -0.477}, "equal_mean_free_paths": {"r²SCAN": -0.357, "PBEsol": -0.358, "LAK": -0.35, "HSE06": -0.375}, "equal_relaxation_times": {"r²SCAN": -0.452, "PBEsol": -0.453, "LAK": -0.444, "HSE06": -0.472}}, "transverse_magnetoresistance_at_100_T_nm_percent": {"r²SCAN": 0.027, "PBEsol": 0.027, "LAK": 0.027, "HSE06": 0.028}}, "structure_in_r²SCAN": {"conventional_cell": {"lengths_A": [6.0018, 24.9418, 5.9953], "angles_deg": [90.0, 90.0, 90.0]}, "primitive_vectors_A": [[3.0009, -12.4709, 0.0], [3.0009, 12.4709, 0.0], [0.0, 0.0, 5.9953]], "fractional_sites": [["La", 0.8939, 0.1061, 0.25], ["La", 0.1061, 0.8939, 0.75], ["La", 0.606, 0.394, 0.25], ["La", 0.394, 0.606, 0.75], ["Zn", 0.3384, 0.6616, 0.25], ["Zn", 0.6616, 0.3384, 0.75], ["Zn", 0.2404, 0.2404, 0.0], ["Zn", 0.7596, 0.7596, 0.5], ["Zn", 0.7596, 0.7596, 0.0], ["Zn", 0.2404, 0.2404, 0.5], ["Ge", 0.4416, 0.5584, 0.25], ["Ge", 0.5584, 0.4416, 0.75], ["Ge", 0.064, 0.936, 0.25], ["Ge", 0.936, 0.064, 0.75], ["Ge", 0.0106, 0.4149, 0.5374], ["Ge", 0.9894, 0.5851, 0.0374], ["Ge", 0.5851, 0.9894, 0.9626], ["Ge", 0.4149, 0.0106, 0.4626], ["Ge", 0.9894, 0.5851, 0.4626], ["Ge", 0.0106, 0.4149, 0.9626], ["Ge", 0.4149, 0.0106, 0.0374], ["Ge", 0.5851, 0.9894, 0.5374]]}, "notes_on_the_results": {"doubts": ["In r²SCAN its bands' parts of the mean Hall coefficient for equal paths nearly cancel, so unequal scattering could change even its sign.", "In r²SCAN its ρλ differs 3-fold between directions, so a polycrystal's Hall coefficient can lie far from this mean."]}, "run_times": ["r²SCAN relaxation of the crystal, with a search for lower electronic states, in our DFT code (22 atoms): 376 s on 32 vCPUs (AMD EPYC).", "r²SCAN Fermi sheets at 295 K, with their orbits in a magnetic field, in our DFT code, in which at least one calculation stopped for want of memory: 1,113 s on 16 vCPUs (AMD EPYC 9755).", "r²SCAN Fermi sheets at 295 K, with their orbits in a magnetic field, in our DFT code (22 atoms): 208 s on 16 vCPUs (AMD EPYC).", "r²SCAN Fermi sheets at 0 K, with their orbits in a magnetic field, in our DFT code, 2 runs (22 atoms): 263 to 267 s each on 16 vCPUs (Intel Xeon).", "PBEsol Fermi sheets at 295 K, with their orbits in a magnetic field, in our DFT code, in which at least one calculation stopped for want of memory: 1,705 s on 16 vCPUs (Intel Xeon).", "PBEsol Fermi sheets at 295 K, with their orbits in a magnetic field, in our DFT code (22 atoms): 279 s on 16 vCPUs (AMD EPYC).", "LAK Fermi sheets at 295 K, with their orbits in a magnetic field, in our DFT code, in which at least one calculation stopped for want of memory: 561 s on 16 vCPUs (AMD EPYC).", "LAK Fermi sheets at 295 K, with their orbits in a magnetic field, in our DFT code (22 atoms): 475 s on 16 vCPUs (Intel Xeon).", "LAK Fermi sheets at 0 K, with their orbits in a magnetic field, in our DFT code (22 atoms): 411 s on 16 vCPUs (Intel Xeon).", "HSE06 Fermi sheets at 295 K, with their orbits in a magnetic field, in our DFT code, in which at least one calculation stopped for want of memory: 799 s on 16 vCPUs (AMD EPYC).", "HSE06 Fermi sheets at 295 K, with their orbits in a magnetic field, in our DFT code (22 atoms): 210 s on 16 vCPUs (AMD EPYC).", "HSE06 Fermi sheets at 0 K, with their orbits in a magnetic field, in our DFT code (22 atoms): 636 s on 16 vCPUs (Intel Xeon).", "r²SCAN with spin–orbit coupling Fermi sheets at 295 K, with their orbits in a magnetic field, in our DFT code, in which at least one calculation stopped for want of memory, 2 runs: 183 to 230 s each on 16 vCPUs (AMD EPYC, Intel Xeon).", "r²SCAN with spin–orbit coupling Fermi sheets at 295 K, with their orbits in a magnetic field, in our DFT code (22 atoms): 880 s on 32 vCPUs (Intel Xeon).", "r²SCAN with spin–orbit coupling Fermi sheets at 0 K, with their orbits in a magnetic field, in our DFT code, in which at least one calculation stopped for want of memory: 181 s on 16 vCPUs (AMD EPYC).", "r²SCAN with spin–orbit coupling Fermi sheets at 0 K, with their orbits in a magnetic field, in our DFT code (22 atoms): 412 s on 32 vCPUs (Intel Xeon).", "r²SCAN Fermi sheets at 295 K, for the sum over their triangles, in our DFT code (22 atoms): 2,233 s on 16 vCPUs (Intel Xeon).", "PBEsol Fermi sheets at 295 K, for the sum over their triangles, in our DFT code, 2 runs (22 atoms): 142 to 1,804 s each on 16 vCPUs (AMD EPYC, Intel Xeon).", "LAK Fermi sheets at 295 K, for the sum over their triangles, in our DFT code, 2 runs (22 atoms): 210 to 757 s each on 16 vCPUs (AMD EPYC, Intel Xeon).", "HSE06 Fermi sheets at 295 K, for the sum over their triangles, in our DFT code (22 atoms): 354 s on 16 vCPUs (AMD EPYC).", "r²SCAN with spin–orbit coupling Fermi sheets at 295 K, for the sum over their triangles, in our DFT code, in which at least one calculation stopped for want of memory: 263 s on 16 vCPUs (AMD EPYC).", "r²SCAN with spin–orbit coupling Fermi sheets at 295 K, for the sum over their triangles, in our DFT code (22 atoms): 1,060 s on 32 vCPUs (Intel Xeon)."]}